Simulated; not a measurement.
{"formula": "Sc3Mg5", "space_group": "Cmmm", "property": "magnetic ground state among collinear orders", "method": {"name": "r²SCAN", "program": "dft", "known_error": "On metals with no moment on V to Ni or in an f shell in our tests, it told rightly whether a magnet has a net moment or is an antiferromagnet in 4 of 7, gave moments to 7 of 18 that have no magnetic order, and made weak magnets' moments several times too large. Its competing phases and elements may have used any of our builds. Put on one zero, their energies agreed within 0.13 meV per atom in nine of ten, but about one magnetic run in fifty ended in another state."}, "notes": ["The moments are spins alone, and a site's is that within a sphere whose radius is about 0.4 of its atom's shortest bond.", "A label such as Sc1 counts that element's sites, in the structure's order.", "The polarisation is averaged over about 0.1 eV."], "caution": "Some of these results are doubtful; see the notes after them.", "values": {"magnetic_order": "ferromagnetic", "kind_of_order_is_decided_in_this_method": false, "net_moment_μB_per_formula_unit": 0.13, "magnetisation_T": 0.008, "site_moments_μB": {"Sc1": 0.07}, "spin_polarisation_at_fermi_level_percent": 7, "list_of_orders": [{"order": "parallel spins", "energy_meV_per_magnetic_atom": 0}, {"order": "no moments", "energy_meV_per_magnetic_atom": 3.0}]}, "structure": {"cell": {"a": 7.307, "b": 10.072, "c": 5.005}, "sites": [["Sc", "2a", 0, 0, 0], ["Sc", "4j", 0, 0.2543, 0.5], ["Mg", "2b", 0.5, 0, 0], ["Mg", "4e", 0.25, 0.25, 0], ["Mg", "4h", 0.2481, 0, 0.5]], "relaxed_in": "r²SCAN", "starting_structure": "a calculated one from the Alexandria database"}, "ground_state": {"method": "r²SCAN", "program": "dft", "energy_above_hull_meV_per_atom": 2}, "notes_on_the_results": {"notes": ["By their coarse meshes of k-points, the list's energies can be several meV off.", "The magnetic order is undecided, since the lowest states are too close to rank with confidence. The values are for one of them. DFT often gives a metal weak moments that the real one lacks, so this one's may not be real.", "No state is clearly lower than this one, of those found from seven collinear starts. The list's distances and energies, per magnetic atom, are from rougher runs with fewer k-points, on the structure relaxed from parallel spins. With the full k-points, and relaxed only where that promised a gain, the best other state lies 0.1 meV per magnetic atom higher. One rougher run, whose opposed spins are slight within the atomic spheres, ended 1.4 meV per magnetic atom above parallel spins, and isn't counted among the other states. The atoms that count as magnetic here are 1/3 of the Sc."]}}